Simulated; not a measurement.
{"material": "amorphous SiO₂", "defect": "S in place of Si", "method": "These results are calculated by density functional theory, in the hybrid HSE06 unless a key names another functional. The film is modelled by 6 periodic cells, with no surface, which were chosen from 12 for a low energy, a wide gap and few dangling bonds. First the learned potential PET-MAD-S 1.6 quenched them from the melt at about 80 K/ps, with springs to keep hot anions from pairing. r²SCAN then aged each by keeping whichever of over 100 local disturbances lowered it, and r²SCAN+rVV10 relaxed it to zero stress. Plain r²SCAN then relaxed its atoms once more. Each site is a random Si atom of a cell. The film only relaxes about the defect, and isn't melted or annealed with it, so an impurity that was there during growth may be bonded otherwise. Our plane-wave PAW DFT code relaxed each charge at fixed volume and spin, first in r²SCAN (500 eV) from distorted starts and from the neighbouring charges' structures, and then in HSE06 (450 eV) from the best of those, at the k-point (¼, ¼, ¼), with Γ too for the band edges. Spin–orbit coupling and zero-point motion are left out. Charged cells have Kumagai and Oba's correction, and vertical levels that of Gake et al., both in our own code, with the film's dielectric constants from perturbation theory in r²SCAN, at Γ in one to three of its cells.", "known_error": "In our tests, mostly on vacancies, H and main-group guests in oxides and nitrides, a site's thermodynamic level in HSE06 moved by 0.05 eV in VASP at the same structures (root mean square), by 0.2 in a cell four times as large, and by 0.2 with 60% more starts, which moved a mean of six sites by 0.1. Most hardly moved, and a few by 1 eV or more. Those starts moved HSE06's vertical levels by 0.4 eV, and formation energies in both HSE06 and r²SCAN by 0.2, apart from two sites in Si₃N₄. Where we compared them, HSE06's gaps of such cells lay from about 1.5 eV under measured ones (SiO₂ and AlN) to about 1 over (Nb₂O₅), so whether a level near an edge is in a real film's gap isn't settled.", "check_against_measurements": "In HSE06, eleven vertical levels in amorphous oxides were 0.9 eV from measured absorption, photoemission and detrapping energies (root mean square), which misses our bar of 0.6, though an absorption also has the attraction that these leave out. The error in a change was 1.2 eV, against 2.1 for predicting none. HSE06's thermodynamic levels in two silicate glasses failed against redox potentials in melts: under 80% of pairs were in order, and changes were worse than predicting none. A melt compensates each charge and these cells don't, and the errors follow the defect's charge, by about 1 eV for each unit.", "warnings": ["Some of these results are doubtful; see the notes after them."], "definitions": "A level is the Fermi level at which two relaxed charges are equal in energy, whatever barrier lies between them. A vertical level keeps the atoms of its first charge, and has no attraction between electron and hole. Each method's edges are its own highest filled and lowest empty levels of the same cell with nothing added. They can be tail states, and they and the film's own traps can lie on the miscoordinated atoms that a fast quench leaves. U is the level at which a charge gains an electron less that at which it loses one. It is given only at sites where every carrier is on or beside the defect, and the spin on the S changes in both steps with no bond between anions made or broken, so its mean needn't be the difference of the mean levels. A carrier counts as spread if under about half of it lies in a sphere of 15 atoms' volume. So small a cell can't hold a shallow, hydrogen-like state. A state with no unpaired electron is spin-restricted. Each method has its own state of each charge, which is the lowest that it found, except that one with a spread carrier has to be 0.7 eV lower to count, and one with a carrier trapped elsewhere 0.5 eV. Charges that weren't tried can be lower, as the film itself can trap further carriers. A bond is any contact within 0.45 Å of the covalent radii's sum that no third atom bridges at over 80°. Formation energies have the Fermi level at the method's own valence edge, and exchange atoms with orthorhombic S₈ and Si. They leave out what the glass itself gained, where undoing the defect shows a gain. If the S held all the change, its formal valence would be the charge plus 4. An atom's spin or share is that in its Voronoi cell.", "charges_tried": ["+2", "+1", "0", "−1"], "site": "2 of 6", "place_angstrom": [9.36, 7.51, 1.93], "bonds_of_the_Si_that_was_there_in_r2scan": "O at 1.61, O at 1.62, O at 1.62, O at 1.64 Å", "the_host_cells_atoms_by_number_of_bonds_in_r2scan": {"O": {"2": 72}, "Si": {"4": 36}}, "structure_before_relaxing_made_from_the_r2scan_host": {"lattice_angstrom": [[11.727, 0.015, -0.007], [0.015, 11.403, 0.171], [-0.007, 0.171, 11.573]], "positions_angstrom": {"O1": [3.82, 2.45, 1.67], "O2": [4.86, 1.62, 11.24], "O3": [5.85, 9.45, 1.54], "O4": [7.17, 10.68, 3.38], "O5": [0.85, 3.22, 7.81], "O6": [8.36, 8.76, 2.03], "O7": [6.43, 3.31, 5.99], "O8": [9.11, 4.17, 11.43], "O9": [11.18, 3.27, 10.03], "O10": [3.22, 9.47, 1.35], "O11": [8.32, 3.77, 4.19], "O12": [1.16, 5.36, 11.24], "O13": [7.91, 1.78, 7.53], "O14": [8.79, 6.46, 0.84], "O15": [11.63, 5.28, 2.88], "O16": [5.78, 6.83, 11.23], "O17": [3.09, 5.37, 9.44], "O18": [7.32, 2.04, 10.7], "O19": [3.64, 5.29, 0.4], "O20": [8.17, 5.28, 6.36], "O21": [9.35, 11.15, 6.89], "O22": [2.46, 0.52, 0.26], "O23": [4.16, 6.84, 4.23], "O24": [1.59, 3.27, 2.78], "O25": [9.71, 1.6, 11.51], "O26": [4.35, 0.02, 2.32], "O27": [10.11, 4.2, 7.78], "O28": [1.82, 3.36, 5.32], "O29": [9.74, 2.1, 5.67], "O30": [3.39, 2.97, 7.4], "O31": [10.5, 1.63, 8.13], "O32": [2.71, 7.66, 7.98], "O33": [7.91, 6.12, 9.99], "O34": [2.26, 5.29, 6.94], "O35": [10.15, 9.5, 11.03], "O36": [11.37, 3.28, 1.02], "O37": [10.45, 6.17, 10.46], "O38": [9.48, 6.71, 3.33], "O39": [6.07, 1.78, 3.05], "O40": [0.41, 8.67, 6.94], "O41": [2.91, 10.07, 10.35], "O42": [8.49, 11.21, 10.05], "O43": [2.39, 10.21, 7.74], "O44": [5.48, 5.63, 2.1], "O45": [10.49, 5.0, 5.21], "O46": [3.56, 0.79, 8.89], "O47": [9.61, 8.83, 5.98], "O48": [8.69, 1.38, 3.32], "O49": [3.83, 4.37, 3.79], "O50": [10.86, 8.05, 1.54], "O51": [5.88, 4.16, 11.47], "O52": [2.65, 8.63, 5.55], "O53": [0.72, 6.24, 8.84], "O54": [0.58, 7.9, 10.9], "O55": [0.8, 9.96, 0.5], "O56": [4.88, 9.89, 8.46], "O57": [7.2, 9.56, 7.13], "O58": [11.51, 7.32, 4.8], "O59": [6.25, 5.4, 4.52], "O60": [7.83, 11.16, 0.94], "O61": [7.63, 8.71, 10.56], "O62": [7.03, 0.81, 5.27], "O63": [10.34, 6.71, 7.13], "O64": [10.8, 2.86, 3.47], "O65": [5.33, 1.24, 7.14], "O66": [3.54, 1.84, 4.09], "O67": [5.32, 2.93, 9.14], "O68": [4.46, 9.29, 3.81], "O69": [5.12, 8.33, 6.26], "O70": [9.31, 9.15, 8.58], "O71": [6.15, 7.63, 8.66], "O72": [2.7, 3.19, 10.94], "Si73": [8.33, 0.85, 11.11], "Si74": [0.28, 6.41, 10.38], "Si75": [0.06, 3.68, 2.53], "Si76": [5.88, 2.74, 10.65], "Si77": [4.47, 9.85, 2.3], "Si78": [10.8, 6.07, 4.03], "Si79": [5.82, 8.86, 7.63], "Si80": [11.47, 8.79, 0.22], "Si81": [9.37, 1.3, 7.03], "Si82": [6.67, 1.8, 6.49], "Si83": [3.46, 10.57, 8.91], "Si84": [10.33, 3.1, 11.4], "Si85": [8.88, 9.63, 10.06], "Si86": [6.84, 7.34, 10.1], "Si87": [11.11, 3.1, 8.43], "Si88": [3.4, 1.83, 0.23], "Si89": [8.82, 9.66, 7.13], "Si90": [2.02, 8.8, 7.04], "Si91": [7.33, 9.98, 1.93], "Si92": [4.92, 5.55, 3.63], "Si93": [2.36, 10.31, 0.25], "Si94": [4.12, 8.26, 4.99], "Si95": [10.93, 7.91, 6.2], "Si96": [4.49, 1.52, 2.82], "Si97": [7.23, 0.81, 3.68], "Si98": [7.3, 4.45, 5.26], "Si99": [9.41, 2.56, 4.17], "Si100": [9.04, 5.75, 11.09], "Si101": [2.69, 3.24, 3.97], "Si102": [2.24, 6.15, 8.3], "Si103": [2.64, 4.81, 10.9], "Si104": [4.38, 2.0, 8.19], "Si105": [5.25, 5.38, 0.51], "Si106": [9.77, 5.28, 6.65], "Si107": [2.07, 3.68, 6.87], "S108": [9.36, 7.51, 1.93]}}, "gap_in_hse06_ev": 7.51, "gap_in_r2scan_ev": 6.36, "levels": [{"charges": "+2/+1", "above_valence_edge_in_hse06_ev": 2.87, "below_conduction_edge_in_hse06_ev": 4.64, "above_valence_edge_in_r2scan_ev": 1.82}, {"charges": "+1/0", "above_valence_edge_in_hse06_ev": 2.21, "below_conduction_edge_in_hse06_ev": 5.3, "above_valence_edge_in_r2scan_ev": 1.38}, {"charges": "0/−1", "above_valence_edge_in_hse06_ev": 5.36, "below_conduction_edge_in_hse06_ev": 2.15, "above_valence_edge_in_r2scan_ev": 4.32}, {"charges": "+2/0", "above_valence_edge_in_hse06_ev": 2.54, "below_conduction_edge_in_hse06_ev": 4.97, "above_valence_edge_in_r2scan_ev": 1.6}], "vertical_levels": [{"from_charge": "+1", "to_charge": "+2", "above_valence_edge_in_hse06_ev": -0.81, "below_conduction_edge_in_hse06_ev": 8.32, "notes_on_hse06": ["Here it lies within the valence band."]}, {"from_charge": "+1", "to_charge": "0", "above_valence_edge_in_hse06_ev": 4.56, "below_conduction_edge_in_hse06_ev": 2.95}, {"from_charge": "0", "to_charge": "−1", "above_valence_edge_in_hse06_ev": 8.2, "below_conduction_edge_in_hse06_ev": -0.69, "notes_on_hse06": ["Here it lies within the conduction band."]}, {"from_charge": "−1", "to_charge": "0", "above_valence_edge_in_hse06_ev": 1.98, "below_conduction_edge_in_hse06_ev": 5.53}], "u_by_charge_in_hse06_ev": {"+1": -0.67, "0": 3.15}, "states_in_hse06": [{"charge": "+2", "unpaired_electrons": 0, "lowest_of_the_charges_tried_at_fermi_levels": "below 2.54 eV", "formation_energy_in_r2scan_ev": 5.42, "correction_included_in_hse06_ev": 1.68, "bonds_of_the_added_S": "O at 1.46, O at 1.47, O at 1.47, O at 1.49 Å", "unpaired_electrons_tried_in_either_method": [0], "starts": {"HSE06": 1, "r²SCAN": 10}, "largest_force_ev_per_angstrom": 0.021, "relaxed_positions_of_atoms_that_moved_over_0.15_angstrom": {"O8": [9.15, 4.24, 11.58], "O14": [8.84, 6.62, 0.9], "O38": [9.46, 6.83, 3.18], "O58": [11.44, 7.41, 4.69]}}, {"charge": "+1", "unpaired_electrons": 1, "carriers": "on or beside the defect", "formation_energy_in_r2scan_ev": 7.24, "correction_included_in_hse06_ev": 0.43, "bonds_of_the_added_S": "O at 1.51, O at 1.52, O at 1.65, O at 1.72 Å", "atoms_with_most_spin": [{"atom": "S108", "spin": 0.36}, {"atom": "O50", "spin": 0.32, "from_the_added_atom_angstrom": 1.7, "bonds": "Si at 1.69, S at 1.72 Å"}, {"atom": "O14", "spin": 0.25, "from_the_added_atom_angstrom": 1.6, "bonds": "S at 1.65, Si at 1.70 Å"}], "unpaired_electrons_tried_in_either_method": [1], "starts": {"HSE06": 1, "r²SCAN": 14}, "largest_force_ev_per_angstrom": 0.021, "relaxed_positions_of_atoms_that_moved_over_0.15_angstrom": {"O5": [0.84, 3.0, 7.85], "O6": [8.25, 8.55, 2.05], "O14": [8.49, 6.34, 1.04], "O27": [10.24, 4.23, 7.67], "O30": [3.4, 3.14, 7.58], "O34": [1.89, 5.3, 7.12], "O37": [10.44, 6.26, 10.89], "O38": [9.5, 6.86, 3.12], "O40": [0.41, 8.76, 6.82], "O45": [10.43, 5.11, 5.07], "O50": [10.74, 8.55, 1.88], "O53": [0.63, 6.51, 9.14], "O54": [0.61, 7.83, 11.47], "O58": [11.47, 7.42, 4.67], "O60": [8.0, 11.03, 0.93], "O65": [5.23, 1.32, 7.06], "Si74": [0.29, 6.45, 10.71], "Si80": [11.47, 8.92, 0.39], "Si102": [2.05, 6.24, 8.41], "S108": [9.35, 7.55, 1.77]}}, {"charge": "0", "unpaired_electrons": 0, "carriers": "on or beside the defect", "lowest_of_the_charges_tried_at_fermi_levels": "above 2.54 eV and below 5.36 eV", "formation_energy_in_r2scan_ev": 8.62, "bonds_of_the_added_S": "O at 1.54, O at 1.54, O at 1.58 Å", "other_minima": [{"uncorrected_energy_over_this_in_hse06_ev": 0.2, "unpaired_electrons": 0}], "unpaired_electrons_tried_in_either_method": [0, 2], "starts": {"HSE06": 2, "r²SCAN": 36}, "largest_force_ev_per_angstrom": 0.024, "relaxed_positions_of_atoms_that_moved_over_0.15_angstrom": {"O5": [0.86, 2.78, 7.65], "O6": [8.27, 8.72, 2.46], "O7": [6.5, 3.4, 6.11], "O8": [9.15, 3.84, 11.08], "O9": [11.37, 3.11, 9.98], "O12": [1.39, 5.27, 11.73], "O13": [7.82, 1.65, 7.54], "O14": [7.73, 5.51, 0.78], "O15": [11.56, 5.32, 2.75], "O16": [5.9, 6.73, 10.99], "O17": [2.96, 5.6, 9.68], "O18": [7.37, 1.73, 10.77], "O19": [4.13, 5.17, 0.44], "O20": [8.3, 5.31, 6.44], "O24": [1.57, 3.38, 2.92], "O25": [9.88, 1.41, 11.48], "O27": [10.37, 4.21, 7.71], "O28": [2.04, 3.65, 5.44], "O30": [3.41, 3.16, 7.66], "O31": [10.35, 1.61, 8.15], "O32": [2.23, 7.66, 8.15], "O33": [8.23, 6.12, 9.85], "O34": [1.72, 5.23, 7.41], "O35": [10.33, 9.23, 10.9], "O37": [10.38, 6.0, 11.48], "O38": [9.5, 6.86, 3.13], "O40": [0.32, 8.89, 6.75], "O42": [8.69, 11.06, 10.03], "O44": [5.69, 5.73, 2.17], "O45": [10.47, 5.11, 5.1], "O47": [9.51, 8.77, 5.88], "O49": [3.97, 4.36, 3.71], "O50": [10.62, 8.64, 1.88], "O51": [6.12, 3.96, 11.49], "O52": [2.64, 8.48, 5.65], "O53": [0.44, 6.27, 9.52], "O54": [0.57, 7.68, 11.75], "O58": [11.47, 7.42, 4.65], "O59": [6.29, 5.48, 4.66], "O60": [8.08, 10.9, 0.93], "O61": [7.78, 8.61, 10.54], "O63": [10.55, 6.73, 7.06], "O65": [5.2, 1.34, 7.02], "O67": [5.47, 2.75, 9.19], "O71": [6.37, 7.62, 8.54], "O72": [2.85, 3.25, 10.92], "Si73": [8.49, 0.66, 11.11], "Si74": [0.22, 6.22, 11.12], "Si76": [6.0, 2.57, 10.71], "Si80": [11.48, 8.85, 0.4], "Si84": [10.45, 2.92, 11.31], "Si85": [9.02, 9.48, 9.98], "Si86": [7.04, 7.24, 9.98], "Si87": [11.18, 2.97, 8.38], "Si100": [8.83, 5.42, 11.22], "Si102": [1.84, 6.2, 8.7], "Si103": [2.89, 4.89, 11.14], "Si105": [5.87, 5.33, 0.56], "Si107": [2.03, 3.69, 7.04], "S108": [9.32, 7.75, 1.89]}}, {"charge": "−1", "unpaired_electrons": 1, "carriers": "on or beside the defect", "lowest_of_the_charges_tried_at_fermi_levels": "above 5.36 eV", "formation_energy_in_r2scan_ev": 12.94, "correction_included_in_hse06_ev": 0.31, "bonds_of_the_added_S": "O at 1.60, O at 1.70, O at 1.89 Å", "atoms_with_most_spin": [{"atom": "S108", "spin": 0.52}, {"atom": "O38", "spin": 0.23, "from_the_added_atom_angstrom": 1.9, "bonds": "Si at 1.63, S at 1.89 Å"}, {"atom": "O50", "spin": 0.17, "from_the_added_atom_angstrom": 1.7, "bonds": "Si at 1.64, S at 1.70 Å"}], "unpaired_electrons_tried_in_either_method": [1], "starts": {"HSE06": 1, "r²SCAN": 32}, "largest_force_ev_per_angstrom": 0.042, "relaxed_positions_of_atoms_that_moved_over_0.15_angstrom": {"O5": [0.76, 2.78, 7.6], "O8": [9.16, 3.92, 11.09], "O9": [11.37, 3.09, 10.01], "O12": [1.36, 5.41, 11.81], "O13": [7.73, 1.58, 7.54], "O14": [7.66, 5.53, 0.76], "O15": [11.43, 5.27, 2.81], "O16": [5.87, 6.8, 10.98], "O17": [2.91, 5.63, 9.72], "O18": [7.37, 1.83, 10.65], "O19": [4.11, 5.24, 0.46], "O24": [1.54, 3.4, 2.96], "O25": [9.83, 1.47, 11.51], "O26": [4.21, -0.01, 2.51], "O27": [10.29, 4.23, 7.83], "O28": [2.06, 3.75, 5.48], "O29": [9.57, 2.18, 5.72], "O30": [3.31, 3.23, 7.72], "O31": [10.26, 1.62, 8.19], "O32": [2.28, 7.65, 8.12], "O33": [8.22, 6.19, 9.87], "O34": [1.54, 5.25, 7.55], "O35": [10.35, 9.18, 10.79], "O37": [10.34, 6.08, 11.52], "O38": [9.29, 6.76, 3.42], "O40": [0.33, 8.84, 6.77], "O41": [3.06, 10.07, 10.28], "O42": [8.71, 11.1, 10.05], "O44": [5.67, 5.76, 2.18], "O49": [3.98, 4.34, 3.7], "O50": [10.62, 9.5, 1.78], "O51": [6.07, 4.03, 11.42], "O53": [0.45, 6.54, 9.68], "O54": [0.4, 7.79, 12.09], "O55": [0.84, 10.13, 0.14], "O57": [7.2, 9.63, 6.99], "O59": [6.28, 5.48, 4.65], "O65": [5.1, 1.44, 6.94], "O67": [5.43, 2.82, 9.12], "O68": [4.36, 9.17, 3.76], "O71": [6.36, 7.65, 8.52], "O72": [2.79, 3.33, 11.01], "Si73": [8.44, 0.73, 11.09], "Si74": [0.18, 6.4, 11.28], "Si78": [10.65, 6.07, 3.98], "Si80": [11.42, 9.06, 0.41], "Si84": [10.43, 2.97, 11.34], "Si85": [9.01, 9.52, 9.97], "Si86": [7.02, 7.3, 9.98], "Si93": [2.43, 10.39, 0.11], "Si100": [8.81, 5.5, 11.26], "Si101": [2.74, 3.39, 4.07], "Si102": [1.78, 6.27, 8.78], "Si103": [2.84, 4.97, 11.21], "Si105": [5.87, 5.4, 0.55], "Si107": [1.94, 3.75, 7.08], "S108": [9.68, 8.51, 2.8]}}], "notes_on_the_results": {"warnings": ["HSE06 often shares a hole between two O in silica, as at five of our six sites of Al there, where spin resonance finds it on one."]}}